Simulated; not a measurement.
{"formula": "BaTiSiO5", "space_group": "C2/c", "property": "band gap under pressure", "method": {"name": "r²SCAN, from cells of slightly less and more volume with the shape and atoms relaxed, at 0 K", "program": "dft", "known_error": "In our tests of r²SCAN on nine mostly stiff crystals without moments, the gap's dE/d ln V was on average 1.0 eV from the measured one and its dE/dP 7 meV per GPa, though a soft crystal's error per GPa can be many times that."}, "notes": ["The remaining notes are on the crystal's structure and ground state.", "The gap in r²SCAN is typically 20 to 30% too narrow, by our tests."], "caution": "Some of these results are doubtful; see the notes after them.", "structure": {"cell": {"a": 6.875, "b": 9.165, "c": 7.211, "beta": 113.52}, "sites": [["Ba", "4e", 0, 0.3342, 0.25], ["Ti", "4a", 0, 0, 0], ["Si", "4e", 0, 0.692, 0.25], ["O", "4e", 0, 0.0535, 0.25], ["O", "8f", 0.0837, 0.2029, 0.6112], ["O", "8f", 0.1923, 0.4154, 0.8966]], "relaxed_in": "r²SCAN", "starting_structure": "a calculated one from the Alexandria database"}, "values": {"gap_slope_with_pressure_meV_per_GPa": 24.3, "gap_slope_with_log_volume_eV": -3.38, "least_direct_gap_slope_with_log_volume_eV": -3.55, "hydrostatic_bulk_modulus_GPa": 139}, "ground_state": {"method": "r²SCAN", "program": "dft", "energy_above_hull_meV_per_atom": 70, "band_gap_eV": 2.96, "magnetic_order": "none"}, "notes_on_the_results": {"notes": ["With 2% less and more volume (steps of 0.02 in ln V), and the shape and atoms relaxed, the pressure changes by +2.89 and −2.67 GPa, which is a bulk modulus of 139 GPa. Each 1% of volume changes a by 0.47%, b by 0.25% and c by 0.37%, and the angles too.", "The r²SCAN gap changes by +65 meV when squeezed and by −70 meV when stretched, so dE/d ln V is −3.38 eV and dE/dP is 24.3 meV per GPa.", "The least direct gap changes by +69 meV when squeezed and by −73 meV when stretched, so its dE/d ln V is −3.55 eV and its dE/dP is 25.5 meV per GPa.", "Its elastic constants didn't settle whether the structure is mechanically stable, and these results are for it with its symmetry kept."]}, "run_times": {"this_property": ["r²SCAN relaxation in a fixed cell, 7 runs (16 atoms, 192 k-points): from 9 s (4 steps) to 18 s (5 steps) on 16 vCPUs (AMD EPYC), summing to 1.7 min.", "r²SCAN single point with band energies, 3 runs (16 atoms, bands at 59 k-points): from 6 s (45 k-points) to 9 s (48 k-points) on 16 vCPUs (AMD EPYC), summing to 22 s.", "Together these used 33 vCPU-minutes."]}}